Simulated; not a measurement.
{"formula": "CsBaHgF6", "space_group": "Imma", "property": "magnetic ground state among collinear orders", "method": {"name": "r²SCAN", "program": "dft", "known_error": "On insulators without a U in our tests, it told rightly whether a magnet has a net moment or is an antiferromagnet in 124 of 135, missed measured ordered moments by 0.4 μB on average, and gave an order to 9 of 22 that really have none. Its competing phases and elements may have used any of our builds. Put on one zero, their energies agreed within 0.13 meV per atom in nine of ten, but about one magnetic run in fifty ended in another state."}, "notes": ["The moments are spins alone, and a site's is that within a sphere whose radius is about 0.4 of its atom's shortest bond.", "A label such as F3 counts that element's sites, in the structure's order.", "The values with spin–orbit coupling rest on a further run, with no atom moved and the spins started along c. All the others leave it out."], "caution": "Some of these results are doubtful; see the notes after them.", "values": {"magnetic_order": "antiferromagnetic", "kind_of_order_is_decided_in_this_method": true, "net_moment_μB_per_formula_unit": 0.0, "site_moments_μB": {"Hg": [0.32, -0.32], "F3": [0.16, -0.16]}, "with_spin_orbit": {"sizes_of_spin_moments_μB": {"Hg": 0.32, "F": {"from": 0.0, "to": 0.16}}}, "without_it_on_the_same_k_points": {"sizes_of_spin_moments_μB": {"Hg": 0.33, "F": {"from": 0.0, "to": 0.16}}}, "list_of_orders": [{"order": "the ground state's order (spins opposed in all of the Hg–Hg pairs at 4.23 Å and all at 6.84 Å)", "energy_meV_per_magnetic_atom": -10.1}, {"order": "spins opposed in none of the Hg–Hg pairs at 4.23 Å and all at 6.84 Å", "energy_meV_per_magnetic_atom": -9.7}, {"order": "spins opposed in half of the Hg–Hg pairs at 4.23 Å and half at 6.84 Å", "energy_meV_per_magnetic_atom": -5.2}, {"order": "spins opposed in all of the Hg–Hg pairs at 4.23 Å and half at 6.84 Å", "energy_meV_per_magnetic_atom": -5.2}, {"order": "parallel spins", "energy_meV_per_magnetic_atom": 0}]}, "structure": {"cell": {"a": 8.315, "b": 8.453, "c": 10.872}, "sites": [["Cs", "4e", 0, 0.25, 0.655], ["Ba", "4c", 0.25, 0.25, 0.25], ["Hg", "4a", 0, 0, 0], ["F", "4e", 0, 0.25, 0.1005], ["F", "4e", 0, 0.25, 0.3849], ["F", "16j", 0.1759, 0.0381, 0.8666]], "relaxed_in": "r²SCAN", "starting_structure": "a calculated one from the Alexandria database"}, "ground_state": {"method": "r²SCAN", "program": "dft", "energy_above_hull_meV_per_atom": 29}, "notes_on_the_results": {"notes": ["By their coarse meshes of k-points, the list's energies can be several meV off.", "Spins are opposed in all of the Hg–Hg pairs at 4.23 Å. The spins form alternating (011) layers, 3.3 Å apart.", "This is the lowest state found from eight collinear starts. The list's distances and energies, per Hg, are from rougher runs with fewer k-points, on the structure relaxed from parallel spins. With the full k-points, and relaxed only where that promised a gain, this state lies 10.0 meV per Hg below parallel spins. Relaxing this order promised next to no gain, so its structure is the one to which the parallel start relaxed. The list leaves out further states, from −5.0 up.", "At its size, the gap in r²SCAN is typically 20 to 40% too narrow, by our tests, and can be under half the real one."]}}